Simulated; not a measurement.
{"material": "amorphous SiO₂/largely crystalline HfO₂ with an oxide layer of 75% Dy and 25% Sn", "family": "dipole layers between amorphous silica and largely crystalline hafnia", "design": {"dopant": "Dy", "codopant": "Sn", "share": 25}, "added_cations_1e14_per_cm2": {"Dy": 5.44, "Sn": 1.81}, "method": "Learned potentials made this structure. NEP89 quenched the two films, and PET-MAD relaxed them, and then, with every mass set to 25 u, melted the middle of the stack at 5000 K, held it at 3200 K for 4.5 ps, cooled it to 1400 K in 9 ps and then to 100 K, and relaxed it. r²SCAN in our DFT code at 500 eV (PAW, Γ point, dipole correction) then relaxed it for up to 12 steps, towards 0.12 eV/Å. Atoms tagged 0 stayed where the potentials put them, and those tagged 2 moved as one body. The undoped stacks' and crystalline oxides' values were calculated beforehand in our DFT code, with the same PAW files. A threshold shift is the vacuum step of a blank, which is the same stack with a layer of HfO₂, less this stack's. The learned potential is poor for open 4f shells, so it melted Y in place of Dy, and only the DFT relaxation tells the two apart. There Dy is trivalent, with its 4f electrons held in the core, so their levels are left out of the gap.", "check_against_measurements": "This method missed its check: for six elements, differences between mean shifts were 0.32 V off, where 0.25 was allowed and predicting no change gives 0.44. That supports a large change's direction, and not its size. The other quantities are unchecked. Measured with Dy alone, in other stacks: about −0.25 V from a 1 nm cap, of which an unknown share reached the interface (Van Elshocht et al., Journal of Vacuum Science and Technology B 27, 209, 2009). No measured shift was compared for Sn.", "limits": "There is no silicon channel, gate metal or fixed charge, and the layer was put at the interface by hand. The potentials have no explicit long-range electrostatics. PET-MAD's energies favour large dipoles more than r²SCAN's do, so it probably exaggerates differences between layers. The slab's free faces can set its gap. The melt's height is fixed by an assumed volume for each oxide, which the added thickness mostly repeats.", "note": "This is one small glass. Its step scatters from glass to glass by 0.6 to 1.2 V, depending on the layer, so only the mean of many is a prediction. A state's shares are as our DFT code divides it among the atoms, and another division would give other shares.", "caution": "Some of these results are doubtful; see the notes after them.", "zero_of_the_shifts": "The blank only adds HfO₂ to HfO₂, which should shift nothing, yet its vacuum step lies 0.26 ± 0.05 V from that of the stack with no layer, for an unknown cause. So the zero of these shifts is unsure by about that much, and those from the blank were mostly more negative than the measured ones. This layer's mean shift is negative from the blank and positive from the stack with no layer, so the calculation doesn't show which way it moves a threshold.", "threshold_shift_of_all_cells_V": {"mean": -0.245, "standard_error": 0.073, "cells": 123, "mean_from_the_stack_with_no_layer": 0.01}, "r2SCAN": {"vacuum_step_hafnia_less_silica_eV": -0.85, "slab_gap_eV": 3.639, "highest_filled_state_shares": {"Si": 0.0, "O": 0.95, "Hf": 0.04, "Dy": 0.0, "Sn": 0.0}, "lowest_empty_state_shares": {"Si": 0.03, "O": 0.58, "Hf": 0.06, "Dy": 0.03, "Sn": 0.3}, "threshold_shift_V": -0.766, "largest_force_left_eV_per_angstrom": 0.092, "dopants": {"Dy": {"effective_coordination_number": 5.39, "oxygen_bond_angstrom": 2.271, "share_of_its_oxygens_on_Si": 0.21, "share_of_its_oxygens_on_Hf": 0.67}, "Sn": {"effective_coordination_number": 4.21, "oxygen_bond_angstrom": 1.969, "share_of_its_oxygens_on_Si": 0.33, "share_of_its_oxygens_on_Hf": 0.44}}, "Si_O_Si_bridges": 44, "oxygens_on_one_Si": 8, "O_O_bonds": 0}, "structure_from_the_learned_potentials": {"cell_angstrom": [10.5, 10.5, 29.0], "elements": "Si O Si O O O O O O Si O O O O Si Si O Si O Si O O O O Si O Si Si O O Si O O Si Si Si O O O Si O Si O O O Si Si Si Si O O O O O O O O O O O Si Si O O Si O O Si O O O O Hf O O O O O O O O O O O Hf Hf Hf O Hf O O O O O Hf Hf O O Hf O Hf O O O Hf O O O O Hf Hf O O Hf O O O O Hf Hf O O Hf Hf O O Hf O O Hf O O O Hf Hf O O O Hf O Hf O Hf O Dy Sn O O O Sn Dy O O O Dy O Dy Dy O O O O O O Dy", "tags": "111010101100101011100001100001100000100110101101111001101110001000011100111121222112111212221112212122221211222122212111211211122111122112212222111111111111111111111", "positions_angstrom": [[6.042, 9.963, 10.661], [0.016, 1.007, 10.278], [8.081, 8.999, 12.593], [9.895, 1.526, 6.063], [6.57, 2.714, 12.547], [2.95, 8.216, 5.341], [8.348, 8.778, 14.156], [3.954, 6.67, 8.766], [9.067, 2.28, 11.975], [10.019, 0.931, 11.85], [7.539, 0.433, 5.295], [5.524, 9.154, 5.266], [1.19, 7.549, 11.61], [8.316, 4.594, 7.707], [6.28, 3.209, 14.092], [4.426, 3.384, 8.589], [2.318, 2.1, 10.309], [7.23, 4.479, 8.92], [2.576, 9.693, 12.546], [0.412, 2.685, 6.606], [1.203, 8.597, 7.252], [1.874, 0.763, 8.231], [1.94, 2.366, 6.19], [7.332, 5.828, 9.868], [8.292, 6.076, 11.165], [10.326, 4.081, 6.041], [7.068, 9.426, 5.736], [8.041, 10.284, 8.336], [0.317, 2.795, 8.235], [5.517, 8.617, 9.897], [2.736, 8.41, 11.653], [9.375, 7.399, 7.287], [2.1, 6.208, 6.836], [9.219, 7.242, 5.669], [4.06, 9.236, 5.996], [2.875, 1.327, 7.041], [4.23, 7.196, 15.926], [3.12, 4.274, 8.261], [8.546, 5.795, 5.344], [7.797, 3.199, 11.621], [6.62, 9.618, 12.144], [1.636, 7.568, 6.063], [8.128, 7.518, 11.832], [5.764, 4.244, 8.236], [7.572, 3.304, 10.023], [3.854, 1.886, 10.986], [8.265, 1.59, 6.172], [4.207, 8.245, 9.033], [0.494, 6.843, 10.306], [4.637, 3.047, 10.146], [7.401, 10.348, 9.811], [0.289, 7.352, 5.136], [3.415, 0.221, 5.997], [9.825, 5.839, 10.692], [2.994, 8.664, 10.065], [9.588, 9.929, 8.0], [8.094, 4.764, 12.196], [4.808, 0.539, 10.699], [5.736, 4.768, 13.948], [7.849, 1.303, 7.75], [10.303, 8.498, 8.05], [2.657, 5.803, 8.31], [1.52, 5.992, 9.431], [7.112, 9.356, 7.368], [8.732, 4.411, 6.163], [4.313, 8.902, 7.547], [8.168, 8.371, 5.135], [1.09, 1.714, 9.292], [3.387, 7.216, 12.541], [10.405, 8.134, 9.583], [4.19, 2.051, 7.686], [7.878, 3.098, 5.67], [4.36, 8.656, 17.236], [3.99, 4.237, 16.433], [0.629, 3.172, 20.158], [9.385, 8.62, 17.903], [0.75, 4.249, 23.864], [5.15, 3.069, 18.46], [4.252, 4.249, 23.864], [0.751, 9.498, 23.865], [9.503, 1.84, 21.855], [4.168, 1.013, 20.157], [1.232, 7.963, 14.829], [7.751, 9.497, 23.864], [7.736, 9.854, 18.499], [4.197, 4.819, 18.366], [6.112, 7.19, 19.642], [4.253, 9.498, 23.864], [2.49, 7.404, 19.679], [6.002, 9.815, 22.045], [6.0, 1.842, 21.855], [9.503, 9.815, 22.044], [4.346, 8.243, 19.378], [6.196, 0.627, 18.069], [1.591, 6.642, 13.485], [2.501, 8.347, 23.435], [4.248, 7.058, 23.802], [2.25, 1.758, 15.31], [9.502, 3.098, 23.437], [3.633, 2.206, 12.515], [4.252, 5.683, 22.334], [7.754, 4.248, 23.865], [7.754, 7.056, 23.805], [4.253, 1.808, 23.811], [9.498, 7.3, 19.736], [2.501, 4.567, 22.046], [2.378, 8.72, 17.952], [2.61, 3.494, 18.662], [9.502, 4.562, 22.042], [6.002, 3.098, 23.438], [9.502, 8.347, 23.436], [7.793, 0.624, 20.195], [0.752, 7.056, 23.809], [4.253, 0.436, 22.339], [2.496, 7.093, 21.851], [4.278, 5.837, 20.206], [0.752, 1.807, 23.81], [0.696, 0.572, 20.154], [0.861, 4.647, 18.777], [0.7, 9.85, 18.26], [2.504, 1.845, 21.856], [2.586, 5.025, 14.082], [9.449, 2.068, 19.677], [2.502, 3.1, 23.439], [9.813, 5.956, 18.287], [0.707, 8.446, 19.823], [2.306, 1.845, 19.766], [6.003, 4.565, 22.046], [6.003, 7.091, 21.853], [6.061, 1.814, 19.666], [7.82, 5.932, 20.097], [9.412, 0.718, 18.128], [7.741, 3.099, 19.426], [7.753, 0.433, 22.337], [0.751, 5.685, 22.335], [5.36, 2.237, 14.932], [5.983, 5.802, 18.134], [7.752, 1.806, 23.807], [0.753, 0.435, 22.338], [7.716, 3.345, 14.894], [7.754, 5.682, 22.335], [9.505, 7.09, 21.853], [6.002, 8.348, 23.434], [2.503, 9.819, 22.047], [9.633, 8.02, 15.659], [9.112, 4.681, 14.462], [1.857, 1.059, 17.94], [6.354, 8.467, 17.819], [3.942, 10.16, 16.072], [4.293, 5.497, 14.991], [1.879, 2.867, 13.536], [10.273, 5.927, 13.478], [0.374, 10.102, 16.147], [0.631, 1.108, 13.001], [0.238, 1.845, 16.372], [0.796, 5.961, 20.294], [8.0, 4.808, 17.946], [4.178, 1.849, 16.584], [0.058, 3.398, 14.835], [7.757, 8.469, 19.97], [2.422, 5.991, 18.245], [9.97, 3.354, 17.882], [8.655, 5.94, 15.905], [9.217, 10.031, 12.02], [2.13, 10.082, 14.635]]}, "structure_after_r2SCAN": {"cell_angstrom": [10.5, 10.5, 29.0], "elements": "Si O Si O O O O O O Si O O O O Si Si O Si O Si O O O O Si O Si Si O O Si O O Si Si Si O O O Si O Si O O O Si Si Si Si O O O O O O O O O O O Si Si O O Si O O Si O O O O Hf O O O O O O O O O O O Hf Hf Hf O Hf O O O O O Hf Hf O O Hf O Hf O O O Hf O O O O Hf Hf O O Hf O O O O Hf Hf O O Hf Hf O O Hf O O Hf O O O Hf Hf O O O Hf O Hf O Hf O Dy Sn O O O Sn Dy O O O Dy O Dy Dy O O O O O O Dy", "tags": "111010101100101011100001100001100000100110101101111001101110001000011100111121222112111212221112212122221211222122212111211211122111122112212222111111111111111111111", "positions_angstrom": [[6.0, 9.966, 10.622], [-0.003, 0.929, 10.222], [7.981, 8.937, 12.534], [9.895, 1.526, 6.063], [6.485, 2.585, 12.384], [2.95, 8.216, 5.341], [8.198, 8.757, 14.094], [3.954, 6.67, 8.766], [8.998, 2.147, 11.887], [9.94, 0.803, 11.768], [7.539, 0.433, 5.295], [5.524, 9.154, 5.266], [1.149, 7.516, 11.583], [8.316, 4.594, 7.707], [6.144, 3.07, 13.929], [4.426, 3.384, 8.589], [2.259, 2.11, 10.328], [7.23, 4.451, 8.897], [2.527, 9.659, 12.466], [0.412, 2.685, 6.606], [1.203, 8.597, 7.252], [1.874, 0.763, 8.231], [1.94, 2.366, 6.19], [7.324, 5.78, 9.856], [8.264, 6.012, 11.155], [10.326, 4.081, 6.041], [7.068, 9.426, 5.736], [8.041, 10.284, 8.336], [0.317, 2.795, 8.235], [5.509, 8.604, 9.871], [2.72, 8.35, 11.634], [9.375, 7.399, 7.287], [2.1, 6.208, 6.836], [9.219, 7.242, 5.669], [4.06, 9.236, 5.996], [2.875, 1.327, 7.041], [4.006, 7.128, 15.6], [3.12, 4.274, 8.261], [8.546, 5.795, 5.344], [7.751, 3.086, 11.542], [6.545, 9.597, 12.101], [1.636, 7.568, 6.063], [8.02, 7.442, 11.804], [5.764, 4.244, 8.236], [7.576, 3.25, 9.951], [3.823, 1.868, 10.97], [8.265, 1.59, 6.172], [4.194, 8.242, 9.023], [0.463, 6.811, 10.287], [4.602, 3.04, 10.144], [7.368, 10.365, 9.796], [0.289, 7.352, 5.136], [3.415, 0.221, 5.997], [9.821, 5.795, 10.739], [2.97, 8.62, 10.045], [9.588, 9.929, 8.0], [8.087, 4.656, 12.152], [4.756, 0.524, 10.63], [5.614, 4.631, 13.7], [7.849, 1.303, 7.75], [10.303, 8.498, 8.05], [2.657, 5.803, 8.31], [1.497, 5.969, 9.416], [7.112, 9.356, 7.368], [8.732, 4.411, 6.163], [4.313, 8.902, 7.547], [8.168, 8.371, 5.135], [1.066, 1.697, 9.282], [3.338, 7.148, 12.524], [10.36, 8.096, 9.575], [4.19, 2.051, 7.686], [7.878, 3.098, 5.67], [4.038, 8.583, 16.936], [3.814, 4.2, 16.096], [0.309, 3.151, 19.831], [9.079, 8.584, 17.632], [0.409, 4.218, 23.534], [4.851, 3.091, 18.214], [3.91, 4.218, 23.534], [0.41, 9.467, 23.535], [9.162, 1.808, 21.525], [3.832, 0.994, 19.817], [1.18, 7.948, 14.798], [7.41, 9.466, 23.534], [7.412, 9.835, 18.172], [3.873, 4.815, 18.025], [5.782, 7.184, 19.33], [3.912, 9.466, 23.534], [2.15, 7.359, 19.36], [5.661, 9.784, 21.715], [5.659, 1.811, 21.525], [9.162, 9.783, 21.714], [4.007, 8.215, 19.076], [5.887, 0.644, 17.744], [1.439, 6.634, 13.457], [2.16, 8.316, 23.105], [3.907, 7.026, 23.472], [2.022, 1.771, 15.134], [9.161, 3.067, 23.107], [3.593, 2.165, 12.495], [3.911, 5.651, 22.004], [7.413, 4.217, 23.535], [7.413, 7.025, 23.475], [3.912, 1.777, 23.481], [9.174, 7.276, 19.412], [2.16, 4.536, 21.716], [2.044, 8.679, 17.654], [2.302, 3.461, 18.311], [9.161, 4.531, 21.712], [5.661, 3.066, 23.108], [9.161, 8.316, 23.106], [7.469, 0.582, 19.868], [0.411, 7.025, 23.479], [3.912, 0.404, 22.009], [2.155, 7.062, 21.521], [3.918, 5.81, 19.874], [0.411, 1.776, 23.48], [0.358, 0.55, 19.841], [0.54, 4.609, 18.439], [0.382, 9.821, 17.976], [2.162, 1.814, 21.526], [2.4, 4.947, 13.836], [9.13, 2.032, 19.353], [2.161, 3.068, 23.109], [9.508, 5.941, 17.943], [0.379, 8.416, 19.538], [1.974, 1.832, 19.437], [5.662, 4.534, 21.716], [5.662, 7.059, 21.523], [5.746, 1.791, 19.363], [7.498, 5.904, 19.757], [9.08, 0.691, 17.797], [7.431, 3.064, 19.146], [7.412, 0.401, 22.007], [0.41, 5.653, 22.005], [5.243, 2.1, 14.774], [5.653, 5.808, 17.828], [7.411, 1.775, 23.477], [0.412, 0.404, 22.008], [7.58, 3.216, 14.717], [7.413, 5.65, 22.005], [9.164, 7.059, 21.523], [5.661, 8.316, 23.104], [2.162, 9.788, 21.717], [9.483, 7.839, 15.48], [8.877, 4.662, 14.309], [1.499, 1.036, 17.643], [6.01, 8.461, 17.532], [3.681, 10.143, 15.864], [4.161, 5.451, 14.651], [1.731, 2.821, 13.341], [10.026, 6.173, 13.646], [0.072, 10.058, 15.878], [0.52, 0.968, 12.944], [-0.091, 1.796, 16.061], [0.474, 5.92, 19.957], [7.651, 4.776, 17.699], [3.968, 1.817, 16.378], [-0.121, 3.431, 14.531], [7.43, 8.447, 19.652], [2.085, 5.964, 17.885], [9.647, 3.314, 17.558], [8.216, 5.865, 15.69], [9.153, 9.895, 11.906], [1.897, 10.093, 14.493]]}, "notes_on_the_results": {"known_limit": "Where our DFT code holds a lanthanide's 4f shell in the core, it uses pslibrary's PAW files with an added f projector. That projector was set by agreement with VASP, so a repeat in VASP isn't wholly independent. "}, "run_times": ["melt and quench of 2 cells with the learned potential PET-MAD, 64 runs (165 atoms): 2,145 to 5,283 s each on 4 vCPUs (AMD EPYC, Intel Xeon).", "r²SCAN relaxation in our DFT code, 126 runs (165 atoms): 118 to 1,327 s each on 16 vCPUs (AMD EPYC, Intel Xeon).", "HSE06 single point in our DFT code, 4 runs (165 atoms): 868 to 1,175 s each on 16 vCPUs (AMD EPYC, Intel Xeon)."]}